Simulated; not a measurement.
{"formula": "Ca5Ge5Si2", "space_group": "C2/m", "property": "Bader charges", "method": {"name": "r²SCAN, with Bader's analysis of the density", "program": "our DFT code", "known_error": "In our tests on over 100 crystals, our DFT code's and VASP's mean charges of an element differed by 0.01 e in the median, and by about 0.3 e at most, in perchlorates, where our DFT code's match a calculation with all the electrons."}, "notes": ["Sites are numbered by element in the order of the structure's list, and are given only where an element's atoms differ by 0.05 e or more.", "A Bader charge is not an oxidation state: in a salt it's usually smaller, and in an alloy it also counts how the atoms share the space.", "Our own script averages the atoms' charges, and gives any maximum of the density on a bond between two like atoms of a non-metal or metalloid to those atoms.", "Electrons between the atoms, as in an electride, count as an atom's unless the density has a maximum there."], "values": {"mean_charges_e": {"Ca": 1.36, "Ge": -1.11, "Si": -0.64}, "charges_of_unlike_sites_e": {"Ge1": -0.81, "Ge2": -1.01, "Ge3": -1.36}, "mean_basin_volumes_Å3": {"Ca": 14.5, "Ge": 31.6, "Si": 24.2}}, "structure": {"cell": {"a": 14.821, "b": 4.278, "c": 11.541, "beta": 130.28}, "sites": [["Ca", "2a", 0, 0, 0], ["Ca", "4i", 0.1099, 0, 0.4272], ["Ca", "4i", 0.2027, 0, 0.8325], ["Ge", "2d", 0, 0.5, 0.5], ["Ge", "4i", 0.2506, 0, 0.3132], ["Ge", "4i", 0.446, 0, 0.1769], ["Si", "4i", 0.3633, 0, 0.747]], "relaxed_in": "r²SCAN", "starting_structure": "a calculated one from the Alexandria database"}, "ground_state": {"method": "r²SCAN", "program": "our DFT code", "energy_above_hull_meV_per_atom": 113, "magnetic_order": "none"}, "run_times": {"this_property": ["Our DFT code, r²SCAN single point with Bader charges (12 atoms, 375 k-points): 13 s on 16 vCPUs (AMD EPYC)."]}}